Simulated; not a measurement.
{"formula": "K2Mg3Cl8", "space_group": "C2/m", "property": "lattice thermal conductivity", "of": {"temperature_K": 300}, "method": {"name": "the phonons' Boltzmann equation with three-phonon, four-phonon and isotope scattering, and wave-like tunnelling between branches, on forces from r²SCAN+rVV10", "program": "The DFT code, phono3py 4.13 and FourPhonon 1.3, with our own scripts for the force constants", "known_error": "In our test of r²SCAN near 300 K on 7 crystals with such strongly damped phonons, it was typically a factor of 1.4 from the measured value, and mostly too low."}, "notes": ["The crystal is taken as perfectly ordered, and any mixing of its elements on one kind of site, as in a solid solution, would usually lower the conductivity, and greatly if their masses differ widely.", "The conductivity is a mean over directions, for the perfect lattice as it is at 0 K, whether or not that survives to this temperature.", "The force constants were fitted to the forces in 108 randomly displaced supercells, with Born charges found by perturbation theory with r²SCAN.", "The strongest bonds set the cubic forces' share, which says little of a loosely held atom.", "The carriers' medians are weighted by the heat that each mode carries, and that of the free path needn't be the product of the other two. These medians follow whichever modes still carry the heat, so more scattering can raise them.", "Branches are counted from the lowest at each wavevector.", "The phonons' mesh has 810 wavevectors, and a listed mode's share of the heat is that of all its equivalent wavevectors together. The modes nearest Γ also stand for the longer waves that the mesh misses, so their shares, and those of the lowest frequencies, depend on the mesh.", "Tunnelling between branches is in the conductivity, and is left out of the shares of the heat and of the medians.", "An element's sites are numbered in the order in which the structure lists them.", "Wavevectors q are in the reciprocal axes of the conventional cell.", "The remaining notes are on the crystal's structure and ground state.", "The gap of a halide in r²SCAN+rVV10 is typically 25 to 35% too narrow, by our tests."], "caution": "Some of these results are doubtful; see the notes after them.", "structure": {"cell": {"a": 14.832, "b": 7.453, "c": 6.423, "beta": 107.76}, "sites": [["K", "4i", 0.2633, 0, 0.8323], ["Mg", "2a", 0, 0, 0], ["Mg", "4h", 0, 0.2611, 0.5], ["Cl", "4i", 0.0972, 0, 0.3998], ["Cl", "4i", 0.3939, 0, 0.5506], ["Cl", "8j", 0.0963, 0.2321, 0.8908]], "relaxed_in": "r²SCAN+rVV10", "starting_structure": "a calculated one from the Open Quantum Materials Database"}, "values": {"conductivity_W_per_m_K": 1.6, "conductivity_by_axis_W_per_m_K": {"a": 1.3, "b": 1.6, "c": 2.0}, "principal_conductivities_W_per_m_K": [1.3, 1.6, 2.0], "isotopically_pure_conductivity_W_per_m_K": 1.6, "conductivity_in_100_nm_grains_W_per_m_K": 1.3, "conductivity_by_axis_within_one_100_nm_grain_W_per_m_K": {"a": 1.1, "b": 1.3, "c": 1.6}, "frequency_below_which_heat_is_carried_in_100_nm_grains_cm-1": {"50%": 48, "90%": 150}, "percent_of_heat_by_the_lowest_three_branches_in_100_nm_grains": 66, "lattice_thermal_diffusivity_mm2_per_s": 1.1, "isochoric_heat_capacity_MJ_per_m3_K": 1.49, "heat_carriers": {"median_free_path_nm": 16, "median_speed_km_per_s": 2.3, "median_lifetime_ps": 5.9, "percent_of_heat_capacity_that_carries_half_the_heat": 0.99}, "frequency_below_which_heat_is_carried_cm-1": {"50%": 41, "90%": 127}, "percent_of_heat_by_frequency_cm-1": {"0 to 20": 15, "20 to 40": 34, "40 to 60": 20, "60 to 80": 11, "80 to 100": 6, "100 to 120": 3, "120 to 140": 2, "140 to 160": 2, "160 to 180": 1, "180 to 200": 1, "over 200": 4}, "percent_of_heat_by_branch": {"1": 22, "2": 24, "3": 26, "4": 6, "5": 2, "6": 2, "7 to 39": 16}, "modes_that_carry_the_most_heat": [{"branch": 3, "at": "q = (0, 1/9, 0)", "equivalent_wavevectors": 2, "frequency_cm-1": 22, "speed_km_per_s": 4.3, "lifetime_ps": 27, "percent_of_heat": 2.0}, {"branch": 3, "at": "q = (1/5, 1/9, −1/9)", "equivalent_wavevectors": 4, "frequency_cm-1": 35, "speed_km_per_s": 4.3, "lifetime_ps": 15, "percent_of_heat": 2.0}, {"branch": 3, "at": "q = (1/5, 0, 0)", "equivalent_wavevectors": 2, "frequency_cm-1": 20, "speed_km_per_s": 4.2, "lifetime_ps": 30, "percent_of_heat": 1.9}, {"branch": 3, "at": "q = (1/5, 1/9, 0)", "equivalent_wavevectors": 4, "frequency_cm-1": 27, "speed_km_per_s": 4.2, "lifetime_ps": 15, "percent_of_heat": 1.8}, {"branch": 3, "at": "q = (0, 1/9, 1/9)", "equivalent_wavevectors": 4, "frequency_cm-1": 36, "speed_km_per_s": 4.5, "lifetime_ps": 12, "percent_of_heat": 1.8}, {"branch": 2, "at": "q = (0, 1/9, 0)", "equivalent_wavevectors": 2, "frequency_cm-1": 13, "speed_km_per_s": 2.6, "lifetime_ps": 64, "percent_of_heat": 1.7}, {"branch": 3, "at": "q = (0, 0, 1/9)", "equivalent_wavevectors": 2, "frequency_cm-1": 28, "speed_km_per_s": 4.4, "lifetime_ps": 18, "percent_of_heat": 1.7}, {"branch": 3, "at": "q = (1/5, 0, −1/9)", "equivalent_wavevectors": 2, "frequency_cm-1": 30, "speed_km_per_s": 4.6, "lifetime_ps": 17, "percent_of_heat": 1.6}], "heat_capacity_weighted_anharmonic_linewidth_percent_of_frequency": 4.5, "cubic_forces_at_classical_thermal_displacements_percent_of_harmonic": 24, "four_phonon_percent_of_heat_carrying_phonons_scattering": 8, "tunnelling_percent_of_conductivity": 19}, "ground_state": {"method": "r²SCAN+rVV10", "program": "dft", "energy_above_hull_meV_per_atom": 23, "magnetic_order": "none"}, "notes_on_the_results": {"notes": ["The direction of the lowest principal value lies 1° from the normal to b and c.", "The conductivity would be 8% higher without four-phonon scattering, and unchanged in the relaxation-time approximation.", "Our own correction for the longest sound waves, which phono3py's mesh samples poorly, gives 10% of the conductivity.", "The grains' walls are taken to scatter every phonon. The conductivity in grains includes 0.30 W/(m K) of tunnelling, which was calculated again with the walls' scattering added to the modes' widths. The values by axis within one grain include tunnelling.", "Tunnelling isn't calculated again for the mean values without four-phonon scattering and with one isotope of each element, but is held at 0.30 W/(m K).", "By the fitted force constants, the lowest optical mode at Γ is 72 cm⁻¹, with 60% of its kinetic energy on Cl (51% on Cl3) and 33% on K; and the lowest mode of the waves that double the cell, at the zone-boundary point q = (1, 0, 0), is 37 cm⁻¹, moving the atoms mostly along b, with 74% of its kinetic energy on Cl (27% on Cl2 and 24% on Cl3) and 24% on Mg (18% on Mg2). Under 40 cm⁻¹ the fit can be off by tens of cm⁻¹, and can hide a weak instability. A mode can be low because its atoms are heavy, so these shares needn't show which atom is held most loosely.", "At 300 K its phonons are strongly damped. Heat then also shifts their frequencies, which is left out, and can change the value by a third or more.", "A separate calculation of its harmonic spectrum, by frozen waves, found no imaginary mode at its own wavevectors."]}, "run_times": {"this_property": ["Drawing of randomly displaced supercells: 1 s on 4 vCPUs (AMD EPYC).", "r²SCAN+rVV10 single point, 42 runs: from 14 s (39 atoms, 2 k-points) to 37 s (52 atoms, 2 k-points) on 4 vCPUs (Intel Xeon), summing to 18 min.", "r²SCAN+rVV10 single point, 70 runs: from 6 s (39 atoms, 2×2×2 k-mesh) to 26 s (65 atoms, 4 k-points) on 16 vCPUs, summing to 15 min.", "r²SCAN DFPT permittivity and Born charges with their ground state (13 atoms, 30 k-points, further k-points of its own for the field's response): 7 s on 16 vCPUs (AMD EPYC).", "phono3py and FourPhonon, phonon Boltzmann transport with three-phonon scattering and randomly sampled four-phonon processes, after a fit of force constants to given forces (13 atoms, 810 three-phonon q-points): 7.8 min on 16 vCPUs (AMD EPYC).", "Together these used 7.2 vCPU-hours."]}}